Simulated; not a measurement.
{"formula": "NiSi", "space_group": "Pmmn", "property": "dilute substitutional solute", "of": {"solute": "P"}, "method": {"name": "r²SCAN supercell, relaxed in a fixed cell and corrected for its strain", "program": "dft", "known_error": "In pure non-magnetic metals, plain r²SCAN missed 22 measured heats of solution by 0.13 eV on average and up to 0.5, 32 changes of volume by 0.6 Å³ and up to 3.8, with transition metals' the worst, and 18 bindings with a vacancy by 0.07 eV and up to 0.2, and all three heats at saturation were 0.3 to 0.7 eV too high; no compound was checked."}, "notes": ["One atom of P took the place of one of Si or Ni in a supercell of 64 atoms that repeats every 9.3 Å, and the atoms were relaxed in the fixed cell. Each of two unlike sites was calculated.", "The remaining notes are on the crystal's structure and ground state.", "The measured crystal that matches it was made under high pressure, and may be only metastable at normal pressure.", "A real form can lie above another if it is made at high pressure or temperature. DFT can also misrank two forms, as r²SCAN puts rutile above anatase, and hcp Co above bcc."], "values": {"replaces": "Si", "heat_of_solution_from_its_element_eV": 0.42, "chemical_potential_of_the_replaced_atom_for_that_heat_from_its_element_eV": -0.16, "heat_of_solution_at_saturation_eV": 0.72, "change_of_volume_Å3_per_solute_atom": 0.2}, "structure": {"origin_choice": 2, "cell": {"a": 2.963, "b": 3.272, "c": 4.669}, "sites": [["Ni", "2a", 0.25, 0.25, 0.1569], ["Si", "2a", 0.25, 0.25, 0.6566]], "relaxed_in": "r²SCAN", "starting_structure": "a measured one from the Crystallography Open Database"}, "ground_state": {"method": "r²SCAN", "program": "dft", "energy_above_hull_meV_per_atom": 61, "magnetic_order": "none"}, "notes_on_the_results": {"notes": ["Its heat of solution on Si is 0.42 eV, counted from black P (space group Cmce; measured enthalpies usually start from red P or else from white P, which lies higher). By these energies the host lies above a mixture of other phases, and so can't grow in equilibrium. The conditions that those would set stand in for its growth, with a chemical potential, counted from the element at 0 K, of −0.16 eV for Si. The heat would be 3.29 eV on Ni. At saturation the heat on Si is 0.72 eV, with chemical potentials, counted from the elements at 0 K, of −0.29 eV for P and −0.16 eV for Si, in equilibrium with solid NiSi₂ from the Materials Project, solid Ni₃Si₂ from the Materials Project and solid NiSi₃P₄ from the Materials Project. The higher the heat at saturation, the less dissolves. The host lies 33 meV per atom above its competing phases of other formulas, and is taken as level with them for the chemical potentials, which is a convention: setting them by the host and some of those phases could move a heat by many times that much.", "With the P on Si, relaxing moves the nearest atoms: 6 Ni by 0.03 Å inwards on average; 4 Si by 0.03 Å outwards. The P ends 0.02 Å off the site, and as nearest neighbours has 6 Ni at 2.33 Å and 4 Si at 2.69 Å. By the cell's stress and the host's bulk modulus, each atom of P would hardly change the crystal's volume, by 0.2 Å³. This state has no moments, and no run started with one on the solute.", "On Ni the P would change the volume by +9.0 Å³, and has 6 Si at 2.24 to 2.48 Å and 4 Ni at 2.89 Å.", "No site between the atoms was calculated. Each cell was relaxed again after the P had been pushed 0.3 Å off its place, so that no symmetry could hold it. That gained no more than 0.02 eV. A lower form may still have been missed. Zero-point motion and the entropy of vibrations are left out.", "The remaining notes are on the crystal's structure and ground state.", "The crystal lies 61 meV per atom above another structure of this formula, a measured one (COD 2300558) in space group Pnma."]}, "run_times": {"this_property": ["Choice of a supercell: 4 s on 16 vCPUs (AMD EPYC).", "r²SCAN single point, 7 runs: from 23 s (4 atoms, 3,456 k-points) to 6.2 min (64 atoms, 3×3×3 k-mesh, spin-polarised) on 4 vCPUs, summing to 19 min.", "r²SCAN relaxation in a fixed cell, 3 runs (64 atoms, 3×3×3 k-mesh): from 2.8 min (4 steps) to 3.8 min (6 steps) on 4 vCPUs (Intel Xeon), summing to 10 min.", "r²SCAN relaxation in a fixed cell, 2 runs (64 atoms, 3×3×3 k-mesh): 33 s (4 steps) and 66 s (5 steps) on 16 vCPUs (AMD EPYC).", "r²SCAN relaxation in a fixed cell (64 atoms, 3×3×3 k-mesh, 5 steps): 6 s on one H100 GPU.", "Together these used 2.4 vCPU-hours and 6 s of an H100.", "Its runs, timed or not, include those on the perfect crystal, but not any shared ones behind its elements' energies and its competing phases."]}}